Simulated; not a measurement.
{"formula": "ThSb", "space_group": "Pm-3m", "property": "optical response and colour of a metal", "method": {"name": "r²SCAN+rVV10", "program": "dft", "known_error": "In our tests on 21 metals, its reflectance near 633 nm missed the measured one by 4 percentage points in the median, but by 19 to 28 in copper, TiN and AuAl₂, and in an earlier test by 38 in VN."}, "notes": ["The spectrum is that of independent particles, without local fields or spin–orbit coupling. The free electrons' damping isn't calculated, but taken as 0.1 eV. The transitions between bands are smeared by 0.1 eV, and their lifetimes, which would smooth peaks and dips, are left out.", "A reflectance is a flat surface's at normal incidence, and the colour is that of its mirror reflection in daylight. They and ε are means over polarisations. The film is free-standing and has that mean ε, and the sunlight is AM1.5G. The sphere is far smaller than the wavelength, and a value for a range is a mean over photon energy.", "These are the figures of the magnetic order that is given, and can change much with that order. The plasma energy and colour can be far off if the moments are false.", "The lowest plasmon is taken as the first energy at which ε₁ rises through zero with an ε₂ under 2, or under 5 if that zero is sharp. The strongest peak of energy loss can lie far higher. Over 8 eV ε₁ often grazes zero, so the plasmon can be many eV wide, and another zero could have counted. Its energy hasn't been tested against measurement.", "The remaining notes are on the crystal's structure and ground state.", "A real form can lie above another if it is made at high pressure or temperature. DFT can also misrank two forms, as r²SCAN puts rutile above anatase, and hcp Co above bcc."], "caution": "The crystal's structure or ground state is in some doubt; see the notes after the results.", "values": {"unscreened_plasma_energy_of_free_electrons_eV": 3.63, "lowest_plasmon_eV": 8.47, "interband_onset_eV": null, "reflectance_percent": {"450 nm": 56, "550 nm": 51, "633 nm": 47, "650 nm": 46}, "permittivity_at_633_nm": {"ε1": 16, "ε2": 17}, "interband_ε2": {"0.5 eV": 13, "0.75 eV": 16, "1 eV": 16, "1.25 eV": 16, "1.5 eV": 16, "2 eV": 17, "3 eV": 20, "5 eV": 11}, "colour_CIELAB": {"L*": 77, "a*": -3, "b*": -5, "C*": 5}, "sunlight_absorbed_by_an_opaque_piece_percent": 51, "daylight_through_a_10_nm_film_percent": 19, "absorption_of_a_small_sphere_in_water_um2_per_um3": {"400 to 700 nm": 9.0, "700 to 1350 nm": 4.7}, "mean_interband_ε2_from_800_to_2500_nm": 16}, "structure": {"cell": {"a": 3.858}, "sites": [["Th", "1a", 0, 0, 0], ["Sb", "1b", 0.5, 0.5, 0.5]], "relaxed_in": "r²SCAN+rVV10", "starting_structure": "a calculated one from the Materials Project"}, "ground_state": {"method": "r²SCAN+rVV10", "program": "dft", "energy_above_hull_meV_per_atom": 137, "magnetic_order": "ferromagnetic", "kind_of_order_is_decided_in_this_method": false}, "notes_on_the_results": {"notes": ["The mean ε₁ first rises through zero at 0.68 eV, but with an ε₂ of 19 that is too damped to count as a plasmon. The lowest zero that is sharp, or has little loss, is the plasmon at 8.47 eV.", "Up to 8 eV, the mean ε₂ of the transitions between bands has local peaks of 27 at 2.4 eV and 17 at 4.3 eV. It is already over 1 at 0.3 eV, the lowest energy that is looked at, so no onset is given. A clear window, in which it stays under 1 just above the plasmon, is looked for only where the plasmon lies under 5 eV.", "The absorption of a small sphere of it in water has no strong, clear peak between 0.5 and 5 eV, but rises to 47 μm² per μm³ by 5 eV. The sphere's plasmon needs ε₁ near −3.5 and a small ε₂.", "The remaining notes are on the crystal's structure and ground state.", "The crystal lies 137 meV per atom above another structure of this formula, a measured one (COD 9008745) in space group Fm-3m.", "The magnetic order is undecided, since the lowest states are too close to rank with confidence. DFT often gives a metal weak moments that the real one lacks, so this one's may not be real."]}, "run_times": {"this_property": ["r²SCAN+rVV10 single point with independent-particle optics (2 atoms, 3,456 k-points, 44 bands, k·p interpolation between the k-points, spin-polarised): 54 s on 4 vCPUs (AMD EPYC)."]}}